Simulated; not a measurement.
{"title": "HF breaking the Si–N back bond of (*N)₃Si(NH₂), with H₂O as the proton's relay, on amorphous Si₃N₄ with 4.3 NH₂ and 4.3 NH per nm², at site 1", "sort": "cleavage of a back bond", "process": "chemical etching, by neutral molecules or atoms in a vacuum, with no ions, light or solvent", "equation": "(*N)₃Si(NH₂) + HF(g) + H₂O(g) → (*N)₂SiF(NH₂) + *NH + H₂O(g)", "notation": "A star marks an atom that is bound to the rest of the solid, a dot a dangling bond, and (g) one molecule or atom in the gas.", "surface": "amorphous Si₃N₄ with 4.3 NH₂ and 4.3 NH per nm². The values are those of this slab's site 1 alone, and a glass's other sites can differ widely, even with the same formula.", "molecules": ["HF, hydrogen fluoride", "H₂O, water"], "series": [{"series": "A molecule breaks one of a surface atom's bonds (the etchant: HF; the surface: amorphous Si₃N₄ with 4.3 NH₂ and 4.3 NH per nm²; the site: 1; the bond: to *N (a back bond); the atom's end groups: (NH₂); the atom's bonds to the solid: 3)", "what_changes": "the proton's relay", "here": "H₂O"}, {"series": "A molecule breaks one of a surface atom's bonds (the etchant: HF; the proton's relay: H₂O; the surface: amorphous Si₃N₄ with 4.3 NH₂ and 4.3 NH per nm²; the site: 1; the bond: to *N (a back bond); the atom's bonds to the solid: 3)", "what_changes": "the atom's end groups", "here": "(NH₂)"}, {"series": "A molecule breaks one of a surface atom's bonds (the etchant: HF; the proton's relay: H₂O; the atom's end groups: (NH₂); the atom's bonds to the solid: 3; the kind of bond: one to the solid)", "what_changes": "the surface and its site, and where an atom has unlike bonds the one that breaks", "here": "amorphous Si₃N₄ with 4.3 NH₂ and 4.3 NH per nm²; site 1; (*N)₃Si(NH₂); bond to *N (a back bond)"}], "method": {"slab": "The slab was cut from a glass that learned NEP potentials quenched from the melt, and that r²SCAN+rVV10 relaxed to zero stress. Its lower part is held, and the cut bonds there are capped with H. The learned PET-MAD-S 1.6 annealed both the glass and the slab's top, and r²SCAN+rVV10 then chose among several forms. For this record DFT relaxed all but the 39 held atoms of the slab's 105 (Si₃₁N₄₆H₂₈), in a periodic cell of 10.73 by 10.87 Å at 87° (1.16 nm²) that is 25 Å high. The cell's sides and the held atoms' places were set beforehand, with our DFT code, another plane-wave PAW code.", "dft": "Plane-wave PAW DFT in VASP 6.6.1, with a cutoff of 500 eV, the Γ point alone, Gaussian smearing of 0.01 eV and a dipole correction. Each gas is one molecule in a box, at the same cutoff. The PAW datasets are VASP's F_GW_new, H_GW, N_GW_new, O_GW_new and Si, whose projectors are applied in real space on slabs. Structures were converged on r²SCAN+rVV10's own forces, to 0.03 eV/Å unless a doubt says otherwise, by our optimiser, in which a learned potential only chooses the next point. Each energy is then a single point from a fresh start, with its total moment held at a whole number. Where a closed shell on a slab had orbitals that polarise easily, or a narrow gap, a start with opposed moments was tried too, and a triplet if that won, if the gap was narrow or, in r²SCAN+rVV10, if one atom had filled and empty levels close together. A molecule with a small gap was tried at other total moments. Other methods began from r²SCAN+rVV10's moments, and on a slab kept an open shell's total. The lowest state is given, and that search can miss a lower one. The values in HSE06-D3(BJ), rev-vdW-DF2 and RPBE are such single points on r²SCAN+rVV10's structures, and not those methods' own minima or saddles. RPBE has no dispersion term, so can put a state that dispersion binds, as it does a large adsorbed molecule, far too high. Short launches in RPBE start each run, seed its spins, and print the charges of r²SCAN+rVV10's orbitals, which they then hold still. Their energies and forces, of which VASP can warn, aren't used. HSE06's exact exchange is on VASP's coarser grid (PRECFOCK = Fast), which by an estimate puts about 1% of such cases off by 0.02 to 0.05 eV, or over 10% of a small value.", "search": "Paths were searched with the potential PET-MAD (PET-MAD-S 1.6, learned from r²SCAN without spin), with D3(BJ) added. From 3 choices of reacting atoms it relaxed 179 poses with the bonds half made, tried to climb from 34 of them to saddles, and drove the bonds from 16 other starts, and found 14 paths, repeats included. 4 of the lowest paths were then tried in DFT. The record gives one that runs downhill from the gas if there is one, and otherwise the lowest, preferring those without side reactions. Each saddle has a negative curvature in DFT, and was followed down on both sides. A lower path, or another reaction altogether, may exist. Any barrier between the gas and the path's start wasn't searched for in DFT. Beside those counts, a second search from 40 new starts, with another learned potential, offered DFT no further path. The lowest product was also sought by a second search, from new starts. Adsorbed forms were then sought again, by 353 relaxations on PET-MAD, this time also keeping those in which a proton passes to a base. Some began on the nearby NH₂ groups, which was only tried for hydrogen halides. DFT relaxed 3 of the new forms.", "zero_point_terms": "They are harmonic, from the vibrations of 14 atoms at and around the reacting bonds, with all the others held. DFT's are from central differences of 0.03 Å, which soften the turning of an X–H, so that a free H₂'s or HF's reads up to about 200i cm⁻¹. "}, "known_errors": ["Where 17 saddles from the same search were set against experiments, mostly for small molecules on silicon and metals, r²SCAN+rVV10's energy from the gas was off by 0.38 eV on average (70% of their mean size), and too low in 16. Against seven measured activation energies of eliminations from silanes, halodisilanes and germanes in the gas, r²SCAN+rVV10 with zero-point terms was off by 0.18 eV on average (8%), and missed our mark on the changes between like reactions (0.28 eV off, or about 100% of their mean size). On those molecules ωB97M-V (7%) and CCSD(T) (5%) met our marks. The highest step of one atom's removal didn't predict the measured activation energies of eight whole etches of Si and SiO₂, and missed our mark. Three of those, all by halogens or their atoms, had a stage for which no path to a stable product was found, and the other five were off by 0.8 eV on average (about 80%). These checks, and any counts of repeated searches, are from calculations in our DFT code, another code. The quickest 26 of 28 steps that were searched afresh in both codes had the same sort of outcome, though in one a search found only a part of the path. Their r²SCAN+rVV10 barriers and other energies differed by a mean 0.018 eV (under 2%), and by at most 0.05 eV but for two reaction energies (0.13 and 0.28 eV), whose searches probably found different products. The other 2 weren't compared.", "In a random 44 steps with a whole barrier, a harder search from another seed moved that by a mean 0.04 eV (3%), and lowered no highest saddle by over 0.05 eV, but in two it found only a barrier 0.3 or 0.5 eV (5 or 48%) higher. Of eight with a partial or stray path, it lowered one by 1.05 eV (75% of those barriers' mean). Of 11 with no barrier, it gave a saddle in one. ", "Energies are electronic ones, extrapolated to no smearing, with no zero-point, thermal or entropy terms and no spin–orbit coupling. They hold for this slab and coverage, and the slab's size wasn't varied for this case.", "A lower adsorbed form may still lie nearby. "], "doubts": ["This is one patch of 1.2 nm² of one glass, whose sites differ from each other and from other patches'. Its top has tetrahedra that share an edge, which may be unusually reactive.", "Some of these results are doubtful; see the notes after them."], "reacting_bonds": {"mechanism_searched": "The reacting Si atom gains F, and the N atom from which it parts gains H. The proton goes by way of H₂O, which takes it and gives up one of its own.", "site_and_mechanism": "by a relay", "bonds_to_form": ["Si71–F106", "O108–H107", "N70–H109"], "bonds_to_break": ["F106–H107", "O108–H109", "Si71–N70"]}, "outcome": "Three saddles were found on the path. ", "values": [{"quantity": "barrier", "definition": "The energy of saddle 3 less that of the adsorbed complex. It's the path's largest rise from a minimum to a later saddle. The path itself starts 0.42 eV above the latter, and no barrier between those two was calculated.", "eV": {"r²SCAN+rVV10": 1.2, "HSE06-D3(BJ)": 1.34, "rev-vdW-DF2": 1.25, "RPBE": 1.38}, "agreement": "The slab's 3 methods with dispersion span 0.14 eV, or 12% of r²SCAN+rVV10's value.", "zero_point_term_to_add_eV": {"r²SCAN+rVV10": 0.03}}, {"quantity": "saddle's energy from the gas", "definition": "The energy of saddle 3 less that of the reactants apart. It's negative where the saddle lies below the gas's level.", "eV": {"r²SCAN+rVV10": -0.54, "HSE06-D3(BJ)": -0.35, "rev-vdW-DF2": -0.43, "RPBE": 0.36}, "agreement": "The slab's 3 methods with dispersion agree on the sign, and span 0.19 eV, or 35% of r²SCAN+rVV10's value. RPBE, without dispersion, has the opposite sign to r²SCAN+rVV10.", "zero_point_term_to_add_eV": {"r²SCAN+rVV10": 0.21}}, {"quantity": "reverse barrier", "definition": "The energy of saddle 3 less that of the path's end. It's the largest such rise on the way back from the path's end.", "eV": {"r²SCAN+rVV10": 0.66, "HSE06-D3(BJ)": 0.66, "rev-vdW-DF2": 0.51, "RPBE": 0.36}, "agreement": "The slab's 3 methods with dispersion span 0.15 eV, or 23% of r²SCAN+rVV10's value.", "zero_point_term_to_add_eV": {"r²SCAN+rVV10": -0.03}}, {"quantity": "adsorption energy", "definition": "The energy of the adsorbed complex less that of the reactants apart. It's negative where the gas binds, before it reacts. Only places near the reacting sites were searched.", "eV": {"r²SCAN+rVV10": -1.74, "HSE06-D3(BJ)": -1.69, "rev-vdW-DF2": -1.68, "RPBE": -1.02}, "agreement": "The slab's 3 methods with dispersion agree on the sign, and span 0.06 eV, or 3% of r²SCAN+rVV10's value. RPBE, without dispersion, has the same sign as r²SCAN+rVV10.", "zero_point_term_to_add_eV": {"r²SCAN+rVV10": 0.19}}, {"quantity": "reaction energy", "definition": "The energy of the products apart less that of the reactants apart. It's negative where the step releases energy. The surface after was relaxed from this path's end, and may not be in its lowest form.", "eV": {"r²SCAN+rVV10": -0.62, "HSE06-D3(BJ)": -0.48, "rev-vdW-DF2": -0.44, "RPBE": 0.12}, "agreement": "The slab's 3 methods with dispersion agree on the sign, and span 0.18 eV, or 29% of r²SCAN+rVV10's value. RPBE, without dispersion, has the opposite sign to r²SCAN+rVV10.", "zero_point_term_to_add_eV": {"r²SCAN+rVV10": 0.15}}, {"quantity": "reaction energy to the lowest product found", "definition": "The same equation's energy, to the lowest product of a separate search over sites and conformers, which a learned potential proposed and DFT relaxed. No path to that product was calculated. This case's series take this value. Its route or site: by a relay. In it N58 is bonded to H109, Si61 and Si41; Si71 is bonded to F106, N103, N70 and N66; F106 is bonded to Si71; H109 is bonded to N58.", "eV": {"r²SCAN+rVV10": -2.14, "HSE06-D3(BJ)": -1.98, "rev-vdW-DF2": -1.9, "RPBE": -1.66}, "agreement": "The slab's 3 methods with dispersion agree on the sign, and span 0.24 eV, or 11% of r²SCAN+rVV10's value. RPBE, without dispersion, has the same sign as r²SCAN+rVV10."}, {"quantity": "reaction energy before anything leaves", "definition": "The energy of the path's end less that of the reactants apart.", "eV": {"r²SCAN+rVV10": -1.2, "HSE06-D3(BJ)": -1.01, "rev-vdW-DF2": -0.94, "RPBE": 0.0}, "agreement": "The slab's 3 methods with dispersion agree on the sign, and span 0.26 eV, or 22% of r²SCAN+rVV10's value.", "zero_point_term_to_add_eV": {"r²SCAN+rVV10": 0.25}}, {"quantity": "desorption energy of what leaves", "definition": "The energy of the products apart less that of the path's end. It includes the surface's relaxation afterwards, and no barrier to it was searched for. In r²SCAN+rVV10 its surface after the step lies 1.52 eV above the lowest product found, so a better way to the gas may need up to that much less.", "eV": {"r²SCAN+rVV10": 0.57, "HSE06-D3(BJ)": 0.53, "rev-vdW-DF2": 0.51, "RPBE": 0.13}, "agreement": "The slab's 3 methods with dispersion agree on the sign, and span 0.06 eV, or 11% of r²SCAN+rVV10's value. RPBE, without dispersion, has the same sign as r²SCAN+rVV10.", "zero_point_term_to_add_eV": {"r²SCAN+rVV10": -0.09}}], "rate_constants": {"about": "log₁₀ of rates in s⁻¹ over one saddle at one site, by harmonic transition-state theory. Each takes its method's energies, and r²SCAN+rVV10's quantum vibrations of the atoms that the zero-point terms cover, with those under 50 cm⁻¹ raised to that. The spread is that of the methods with dispersion. It isn't the whole error, since tunnelling, other paths, anharmonic motion and the other atoms' entropy are left out. None is given where a barrier is too low for the theory, or from a molecule that the method binds by under 3kT. They haven't been checked against measurements, and aren't rates of growth or etching.", "tables": [{"of": "From the adsorbed complex over saddle 3. The molecule can desorb instead, so this doesn't rank gases by how readily they react.", "rates": [{"celsius": 25, "log10_per_second": {"r²SCAN+rVV10": -8.2, "HSE06-D3(BJ)": -10.5, "rev-vdW-DF2": -8.9, "RPBE": -11.2}, "spread_in_decades": 2.3}, {"celsius": 250, "log10_per_second": {"r²SCAN+rVV10": 1.0, "HSE06-D3(BJ)": -0.3, "rev-vdW-DF2": 0.6, "RPBE": -0.7}, "spread_in_decades": 1.3}, {"celsius": 600, "log10_per_second": {"r²SCAN+rVV10": 6.0, "HSE06-D3(BJ)": 5.2, "rev-vdW-DF2": 5.8, "RPBE": 5.0}, "spread_in_decades": 0.8}]}, {"of": "Backwards from the path's end over saddle 3. The molecule can desorb instead, so this doesn't rank gases by how readily they react.", "rates": [{"celsius": 25, "log10_per_second": {"r²SCAN+rVV10": 2.0, "HSE06-D3(BJ)": 2.0, "rev-vdW-DF2": 4.5, "RPBE": null}, "spread_in_decades": 2.5}, {"celsius": 250, "log10_per_second": {"r²SCAN+rVV10": 6.7, "HSE06-D3(BJ)": 6.7, "rev-vdW-DF2": 8.1, "RPBE": null}, "spread_in_decades": 1.4}, {"celsius": 600, "log10_per_second": {"r²SCAN+rVV10": 9.2, "HSE06-D3(BJ)": 9.2, "rev-vdW-DF2": 10.0, "RPBE": null}, "spread_in_decades": 0.8}]}]}, "notes": ["Where two minima follow each other on the path, the saddle between them wasn't located. They can differ in conformation or in bonding."], "states": {"about": "All of these are r²SCAN+rVV10's, unless a key names another method. An atom's number is its place in the cell, and a bonded neighbour is any atom within about 1.3 times the sum of the covalent radii, which at a saddle can be a mere contact. Energies count from the surface before the step, with any arriving gas far away. An imaginary wavenumber is from DFT's curvature along a direction that the optimiser's model gave, so its size is roughly a lower limit. Stiff vibrations are the harmonic ones above 1300 cm⁻¹, of the atoms around the reacting bonds alone. A slab's gap and edges are those of the whole thin slab at its k-points, surface states and underside included, so they aren't the material's own. Where a molecule has no bound empty level, its LUMO is a state of its box. The dipole is the whole cell's, and is positive where its positive end is on top. Bader's charges are from VASP's smooth valence density, in basins that critic2 found, and in tests lay up to 0.23 e from those of our DFT code (about 6% of Si's, and 10% of H's). ", "in_order": [{"state": "the surface before the step", "is": "a minimum", "lengths_Å": {"Si71–N70": 1.79}, "stiff_vibrations_per_cm": [1571, 3479, 3559], "bonded_neighbours_Å": {"N70": "Si69 1.73, Si60 1.78, Si71 1.79", "Si71": "N66 1.73, N103 1.73, N70 1.79, N58 1.79"}, "bader_charges_e": {"N70": -2.3, "Si71": 3.06}, "gap_eV": {"r²SCAN+rVV10": 3.74, "HSE06-D3(BJ)": 4.34}, "band_edges_from_the_vacuum_eV": {"r²SCAN+rVV10": {"highest_filled": -4.52, "lowest_empty": -0.78}, "HSE06-D3(BJ)": {"highest_filled": -5.17, "lowest_empty": -0.83}}, "dipole_e_Å": 0.48}, {"state": "the first arriving gas", "is": "a molecule of HF", "lengths_Å": {"F106–H107": 0.92}, "stiff_vibrations_per_cm": [4055], "bonded_neighbours_Å": {"F106": "H107 0.92", "H107": "F106 0.92"}, "bader_charges_e": {"F106": -0.77, "H107": 0.77}, "homo_lumo_gap_eV": {"r²SCAN+rVV10": 9.72, "HSE06-D3(BJ)": 10.73}}, {"state": "the second arriving gas", "is": "a molecule of H₂O", "lengths_Å": {"O108–H109": 0.96}, "stiff_vibrations_per_cm": [1629, 3778, 3882], "bonded_neighbours_Å": {"O108": "H109 0.96, H110 0.96", "H109": "O108 0.96"}, "bader_charges_e": {"O108": -1.25, "H109": 0.62}, "homo_lumo_gap_eV": {"r²SCAN+rVV10": 7.19, "HSE06-D3(BJ)": 7.95}}, {"state": "the adsorbed complex", "is": "a minimum off the path, the lowest that was found with the gas whole, which may lie at another site", "energy_eV": -1.74, "lengths_Å": {"O108–H107": 1.36, "F106–H107": 1.03, "O108–H109": 0.99, "H110–N72": 1.73, "H109–N103": 1.87}, "stiff_vibrations_per_cm": [1339, 1572, 1711, 2090, 3040, 3293, 3467, 3547], "bonded_neighbours_Å": {"N72": "H90 1.01, Si69 1.77, Si59 1.78", "N103": "H105 1.02, H104 1.02, Si71 1.74", "F106": "H107 1.03", "H107": "F106 1.03", "O108": "H109 0.99, H110 1.00", "H109": "O108 0.99", "H110": "O108 1.00"}, "bader_charges_e": {"N72": -1.93, "N103": -1.64, "F106": -0.82, "H107": 0.74, "O108": -1.33, "H109": 0.65, "H110": 0.65, "sum over the atoms from the gas": -0.1}, "gap_eV": {"r²SCAN+rVV10": 3.89, "HSE06-D3(BJ)": 4.61}, "dipole_e_Å": 0.05}, {"state": "the path's start", "is": "a minimum", "energy_eV": -1.32, "lengths_Å": {"Si71–F106": 3.76, "O108–H107": 1.47, "N70–H109": 1.7, "F106–H107": 0.99, "O108–H109": 1.01, "Si71–N70": 1.83}}, {"state": "saddle 1", "is": "a saddle", "energy_eV": -1.08, "lengths_Å": {"Si71–F106": 3.47, "O108–H107": 1.18, "N70–H109": 1.18, "F106–H107": 1.17, "O108–H109": 1.35, "Si71–N70": 1.88}, "angles_deg": {"H107–F106–Si71": 75, "N70–Si71–F106": 77, "F106–H107–O108": 174, "H109–O108–H107": 101, "O108–H109–N70": 163, "Si71–N70–H109": 106}, "imaginary_wavenumber_per_cm": 521, "stiff_vibrations_per_cm": [1401, 1472, 1547, 1578, 1655, 3433, 3589, 3822], "bonded_neighbours_Å": {"N70": "H109 1.18, Si69 1.77, Si60 1.85, Si71 1.88", "Si71": "N103 1.70, N66 1.72, N58 1.77, N70 1.88", "F106": "H107 1.17", "H107": "F106 1.17, O108 1.18", "O108": "H110 0.96, H107 1.18", "H109": "N70 1.18"}, "bader_charges_e": {"N70": -2.17, "Si71": 3.06, "F106": -0.82, "H107": 0.69, "O108": -1.29, "H109": 0.57}, "gap_eV": {"r²SCAN+rVV10": 4.03, "HSE06-D3(BJ)": 4.79}, "dipole_e_Å": 0.07}, {"state": "intermediate 1", "is": "a minimum", "energy_eV": -1.13, "lengths_Å": {"Si71–F106": 3.36, "O108–H107": 1.06, "N70–H109": 1.06, "F106–H107": 1.37, "O108–H109": 1.69, "Si71–N70": 1.91}}, {"state": "saddle 2", "is": "a saddle", "energy_eV": -0.69, "lengths_Å": {"Si71–F106": 2.25, "O108–H107": 1.01, "N70–H109": 1.04, "F106–H107": 1.53, "O108–H109": 1.89, "Si71–N70": 1.92}, "angles_deg": {"H107–F106–Si71": 118, "N70–Si71–F106": 77, "F106–H107–O108": 160, "H109–O108–H107": 72, "O108–H109–N70": 160, "Si71–N70–H109": 104}, "stiff_vibrations_per_cm": [1518, 1658, 2986, 3219, 3547, 3662, 3844], "bonded_neighbours_Å": {"N70": "H109 1.04, Si69 1.78, Si60 1.86, Si71 1.92", "Si71": "N103 1.69, N66 1.72, N58 1.89, N70 1.92, F106 2.25", "F106": "Si71 2.25", "H107": "O108 1.01", "O108": "H110 0.96, H107 1.01", "H109": "N70 1.04"}, "bader_charges_e": {"N70": -2.09, "Si71": 3.05, "F106": -0.84, "H107": 0.69, "O108": -1.34, "H109": 0.53}, "gap_eV": {"r²SCAN+rVV10": 3.99, "HSE06-D3(BJ)": 4.72}, "dipole_e_Å": 0.03}, {"state": "intermediate 2", "is": "a minimum", "energy_eV": -0.87, "lengths_Å": {"Si71–F106": 1.76, "O108–H107": 0.98, "N70–H109": 1.03, "F106–H107": 1.73, "O108–H109": 1.98, "Si71–N70": 1.94}}, {"state": "intermediate 3", "is": "a minimum", "energy_eV": -0.91, "lengths_Å": {"Si71–F106": 1.76, "O108–H107": 0.97, "N70–H109": 1.02, "F106–H107": 1.8, "O108–H109": 2.35, "Si71–N70": 1.95}}, {"state": "saddle 3", "is": "a saddle", "energy_eV": -0.54, "lengths_Å": {"Si71–F106": 1.7, "O108–H107": 0.97, "N70–H109": 1.03, "F106–H107": 2.11, "O108–H109": 2.12, "Si71–N70": 2.18}, "angles_deg": {"H107–F106–Si71": 101, "N70–Si71–F106": 114, "F106–H107–O108": 149, "H109–O108–H107": 93, "O108–H109–N70": 137, "Si71–N70–H109": 99}, "stiff_vibrations_per_cm": [1608, 1639, 3345, 3461, 3548, 3664, 3752], "bonded_neighbours_Å": {"N70": "H109 1.03, Si69 1.78, Si60 1.82, Si71 2.18", "Si71": "F106 1.70, N103 1.76, N58 1.83, N66 1.86, N70 2.18", "F106": "Si71 1.70", "H107": "O108 0.97", "O108": "H107 0.97, H110 0.97", "H109": "N70 1.03"}, "bader_charges_e": {"N70": -2.02, "Si71": 3.05, "F106": -0.87, "H107": 0.64, "O108": -1.29, "H109": 0.5}, "gap_eV": {"r²SCAN+rVV10": 3.84, "HSE06-D3(BJ)": 4.6}, "dipole_e_Å": 0.06}, {"state": "the path's end", "is": "a minimum", "energy_eV": -1.2, "lengths_Å": {"Si71–F106": 1.66, "O108–H107": 0.97, "N70–H109": 1.01, "F106–H107": 2.62, "O108–H109": 3.07, "Si71–N70": 2.7}, "stiff_vibrations_per_cm": [1626, 1677, 3408, 3522, 3534, 3591, 3692], "bonded_neighbours_Å": {"N70": "H109 1.01, Si69 1.72, Si60 1.75", "Si71": "F106 1.66, N103 1.73, N66 1.76, N58 1.76", "F106": "Si71 1.66", "H107": "O108 0.97", "O108": "H110 0.97, H107 0.97", "H109": "N70 1.01"}, "bader_charges_e": {"N70": -1.99, "Si71": 3.08, "F106": -0.87, "H107": 0.64, "O108": -1.29, "H109": 0.47}, "gap_eV": {"r²SCAN+rVV10": 3.87, "HSE06-D3(BJ)": 4.58}, "dipole_e_Å": 0.19}, {"state": "the surface after the step", "is": "a minimum", "lengths_Å": {"Si71–F106": 1.66, "N70–H109": 1.01, "Si71–N70": 2.72}, "stiff_vibrations_per_cm": [1625, 3410, 3538, 3540], "bonded_neighbours_Å": {"N70": "H109 1.01, Si69 1.72, Si60 1.74", "Si71": "F106 1.66, N103 1.72, N66 1.76, N58 1.77", "F106": "Si71 1.66", "H109": "N70 1.01"}, "bader_charges_e": {"N70": -2.0, "Si71": 3.08, "F106": -0.87, "H109": 0.48}, "gap_eV": {"r²SCAN+rVV10": 3.81, "HSE06-D3(BJ)": 4.47}, "band_edges_from_the_vacuum_eV": {"r²SCAN+rVV10": {"highest_filled": -4.75, "lowest_empty": -0.94}, "HSE06-D3(BJ)": {"highest_filled": -5.39, "lowest_empty": -0.92}}, "dipole_e_Å": 0.34}, {"state": "the leaving gas", "is": "a molecule of H₂O", "lengths_Å": {"O108–H107": 0.96}, "stiff_vibrations_per_cm": [1636, 3785, 3889], "bonded_neighbours_Å": {"H107": "O108 0.96", "O108": "H110 0.96, H107 0.96"}, "bader_charges_e": {"H107": 0.61, "O108": -1.24}, "homo_lumo_gap_eV": {"r²SCAN+rVV10": 7.19, "HSE06-D3(BJ)": 7.96}}]}, "structures": {"about": "Positions in Å of the reacting groups and the atoms that hold them, with the vacuum along +z. The minima and saddles are r²SCAN+rVV10's. The slab is periodic in its plane, so two bonded atoms may be printed a cell apart.", "the path's start": "N58 0.34 12.21 12.27; Si60 4.40 10.70 12.24; N66 2.81 13.55 12.58; Si69 2.15 9.36 12.82; N70 2.95 10.82 13.32; Si71 1.85 12.27 13.23; N103 1.39 12.68 14.83; F106 4.35 13.55 15.73; H107 4.35 12.56 15.73; O108 4.29 11.09 15.64; H109 3.69 10.91 14.84; H110 3.86 10.70 16.40", "saddle 1": "N58 0.32 12.21 12.27; Si60 4.43 10.70 12.21; N66 2.79 13.54 12.53; Si69 2.15 9.33 12.81; N70 2.97 10.81 13.33; Si71 1.81 12.30 13.22; N103 1.43 12.70 14.82; F106 4.28 13.40 15.40; H107 4.31 12.23 15.48; O108 4.27 11.05 15.46; H109 3.43 10.85 14.41; H110 3.93 10.75 16.30", "saddle 2": "N58 0.33 12.22 12.30; Si60 4.45 10.69 12.19; N66 2.73 13.52 12.45; Si69 2.14 9.30 12.80; N70 2.99 10.77 13.34; Si71 1.89 12.33 13.37; N103 1.10 12.41 14.87; F106 3.55 12.88 14.78; H107 4.24 11.74 15.53; O108 4.50 10.81 15.80; H109 3.34 10.69 14.31; H110 5.46 10.82 15.91", "saddle 3": "N58 0.24 12.30 12.24; Si60 4.43 10.68 12.23; N66 2.68 13.46 12.52; Si69 2.16 9.29 12.85; N70 3.03 10.74 13.39; Si71 1.56 12.34 13.49; N103 0.65 11.44 14.69; F106 1.81 13.45 14.76; H107 3.70 12.84 15.46; O108 4.31 12.12 15.67; H109 3.34 10.75 14.37; H110 5.17 12.38 15.30", "the path's end": "N58 0.15 12.36 12.30; Si60 4.50 10.62 12.19; N66 2.72 13.51 12.63; Si69 2.21 9.30 12.84; N70 3.23 10.56 13.39; Si71 1.46 12.59 13.45; N103 1.43 11.63 14.89; F106 1.07 13.91 14.38; H107 3.67 13.76 14.53; O108 4.01 13.46 15.39; H109 3.44 10.62 14.38; H110 3.36 12.79 15.64"}, "notes_on_the_results": {"doubts": ["The path's start lies 0.42 eV above the adsorbed complex. No path up to it was converged, so a higher saddle may lie there.", "Another proposed path, which might be lower, came to nothing in DFT. It reacted in another way first."]}, "run_times": ["search for the lowest product with the learned potential PET-MAD and D3(BJ), 2 runs (107 to 110 atoms): 489 to 502 s each on 16 vCPUs (AMD EPYC).", "search for the step's paths with the learned potential PET-MAD and D3(BJ) (110 atoms): 7,518 s on 16 vCPUs (AMD EPYC).", "starts for a second search with the learned potential PET-MAD and D3(BJ) (110 atoms): 448 s on 8 vCPUs (AMD EPYC).", "searches for saddles and their ends with a learned potential, and not DFT (110 atoms): 168 s on one shared H100.", "r²SCAN+rVV10 relaxation in VASP, with the learned potential PET-MAD choosing the steps, 16 runs (105 to 110 atoms): 168 to 640 s each on 32 vCPUs (AMD EPYC, Intel Xeon).", "r²SCAN+rVV10 single point in VASP, after a rough start in RPBE, 24 runs (105 to 110 atoms): 155 to 296 s each on 32 vCPUs (AMD EPYC, Intel Xeon).", "r²SCAN+rVV10 relaxation of a molecule in VASP, with the learned potential PET-MAD choosing the steps, 3 runs (2 to 3 atoms): 65 to 112 s each on 8 vCPUs (AMD EPYC, Intel Xeon).", "r²SCAN+rVV10 single point of a molecule in VASP, after a rough start in RPBE, 3 runs (2 to 3 atoms): 85 to 94 s each on 8 vCPUs (AMD EPYC).", "r²SCAN+rVV10 search for saddles and their ends in VASP, with the learned potential PET-MAD choosing the steps (110 atoms): 9,346 s on 32 vCPUs (AMD EPYC).", "first guesses at the step's saddles with the learned potential PET-MAD and D3(BJ) (107 atoms): 628 s on 16 vCPUs (AMD EPYC).", "relaxations with a learned potential, and not DFT (107 atoms): 73 s on one shared H100.", "checks of the proposed structures with the learned potential PET-MAD and D3(BJ) (107 atoms): 32 s on 8 vCPUs (AMD EPYC).", "rev-vdW-DF2 single point in VASP, after a rough start in RPBE, 8 runs (105 to 110 atoms): 91 to 192 s each on 16 vCPUs (AMD EPYC, Intel Xeon).", "RPBE single point in VASP, after a rough start in RPBE, 8 runs (105 to 110 atoms): 75 to 767 s each on 16 vCPUs (AMD EPYC, Intel Xeon).", "HSE06-D3(BJ) single point in VASP, after a rough start in RPBE, 8 runs (105 to 110 atoms): 155 to 297 s each on 32 vCPUs (AMD EPYC, Intel Xeon).", "rev-vdW-DF2 single point of a molecule in VASP, after a rough start in RPBE, 3 runs (2 to 3 atoms): 34 to 38 s each on 8 vCPUs (AMD EPYC, Intel Xeon).", "RPBE single point of a molecule in VASP, after a rough start in RPBE, 3 runs (2 to 3 atoms): 16 to 20 s each on 8 vCPUs (AMD EPYC, Intel Xeon).", "HSE06-D3(BJ) single point of a molecule in VASP, after a rough start in RPBE, 3 runs (2 to 3 atoms): 22 to 30 s each on 8 vCPUs (AMD EPYC, Intel Xeon).", "r²SCAN+rVV10 force constants by finite differences in VASP, 7 runs (105 to 110 atoms): 2,730 to 4,433 s each on 32 vCPUs (AMD EPYC, Intel Xeon).", "r²SCAN+rVV10 force constants by finite differences in VASP, 3 runs (2 to 3 atoms): 263 to 461 s each on 8 vCPUs (AMD EPYC, Intel Xeon).", "search for adsorbed complexes with the learned potential PET-MAD and D3(BJ), 3 runs (110 atoms): 648 to 830 s each on 16 vCPUs (Intel Xeon)."]}